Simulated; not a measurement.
{"formula": "KCeSe4", "space_group": "P4/nbm", "property": "band gap", "method": {"name": "HSE06, without phonons or spin–orbit coupling", "program": "dft", "known_error": "We have no test on such magnets, and in our tests on 44 magnetic insulators of 3d metals HSE06 missed the measured gap by 0.7 eV on average."}, "notes": ["Whether the gap is direct is judged in the zone of the magnetic cell, which is twice as large as the crystal's primitive cell and folds its bands.", "The remaining notes are on the crystal's structure and ground state.", "r²SCAN leaves the 4f electron of trivalent Ce at the Fermi level, which can make an insulator a metal. A partly filled 4f shell has several states in r²SCAN, and a calculation can end in one that is up to 0.1 eV per atom above the lowest.", "r²SCAN+rVV10 can choose the wrong magnetic order, or give one to a crystal that really has none."], "caution": "Some of these results are doubtful; see the notes after them.", "values": {"band_gap_eV": 1.56, "gap_type": "indirect", "least_direct_gap_eV": 2.09}, "measured": ["The measured optical gap is 1.54 eV, at an unstated temperature, by UV-vis reflectance, taken here to be of the form with space group P4/nbm (Sutorik and Kanatzidis).", "A measured optical gap includes the effect of vibrations, which usually narrow it, by as much as 1 eV in the widest gaps. The exciton's binding lowers it too, and only some calculations include that. It can lie above a calculated one where the gap is indirect or forbidden, or where it is read from a Tauc plot, which depends on the kind of transition that is assumed.", "Measured: band gap 1.59 eV."], "structure": {"origin_choice": 2, "cell": {"a": 6.372, "c": 8.245}, "sites": [["K", "2a", 0.25, 0.25, 0], ["Ce", "2b", 0.25, 0.25, 0.5], ["Se", "8m", 0.1169, 0.8831, 0.2827]], "relaxed_in": "r²SCAN+rVV10", "starting_structure": "a calculated one from the Materials Project"}, "ground_state": {"method": "r²SCAN+rVV10", "program": "dft", "energy_above_hull_meV_per_atom": 21, "band_gap_eV": 0.69, "magnetic_order": "antiferromagnetic", "kind_of_order_is_decided_in_this_method": false}, "notes_on_the_results": {"notes": ["HSE06's result is from a start with the d or f orbitals filled another way.", "From the usual start a spin shrank or turned over, and the run ended within 1 meV per atom of it, with no atom moved.", "The remaining notes are on the crystal's structure and ground state.", "The magnetic order is undecided, since the lowest states are too close to rank with confidence.", "The gap depends on the order: in r²SCAN+rVV10 and on the same k-points, another state, with a net moment of 1.0 μB per formula unit, has a gap that is 0.16 eV narrower."]}, "run_times": {"this_property": ["HSE06 single point with band energies, 2 runs (24 atoms, 16 k-points, bands at 7 k-points, spin-polarised): 10 to 12 min each on 32 vCPUs (AMD EPYC).", "PBEsol+U single point, 2 runs (24 atoms, 9 k-points, spin-polarised): 24 s each on 4 vCPUs (AMD EPYC).", "PBEsol+U search for the lowest filling of the orbitals (24 atoms, 9 k-points, spin-polarised, light settings): 77 s on 4 vCPUs (AMD EPYC).", "Together these used 12 vCPU-hours."]}}